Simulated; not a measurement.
{"formula": "C5H6AuCl2N11", "space_group": "P-1", "property": "orbital make-up of the electronic states", "method": {"name": "r²SCAN+rVV10, with Löwdin's projections of the states", "program": "our DFT code", "known_error": "In our tests on 61 crystals, our DFT code and VASP agreed within 0.05 eV on a centre and 1 point on a share nine times in ten, but another choice of orbitals often changes a share by 10 to 60% of itself, and typically moves a centre by 0.1 eV, or by 0.3 for an early metal's d and 0.7 for a metal's p."}, "notes": ["Our DFT code projects the states on free atoms' orbitals, made orthogonal by Löwdin's method, and our own script averages over energy, so counts and shares are approximate.", "A shell's centre is the mean energy of the middle 80% of its filled states, over all its element's atoms, and its marks are the means around their 10% and 90% points. Its count includes its share of the bonds, so a formally empty shell has one too.", "What a shell has below the lowest energy that is counted, as in the 2s bands of N, O and F, is left out, so its count can be short.", "Energies are from the valence-band top, and states are counted down to −12 eV. A shell may have gaps between its marks, so its centre is a mean and needn't be a level. Weight in a distant band can pull a mark far out, and the centre too.", "The shares of the highest filled and the lowest empty state are means over any states that are degenerate with them. Those within 0.3 eV can differ, since a flatter band nearby can outweigh that state.", "The rest of the states lies in shells that aren't named, such as most elements' outer s, or in no orbital, as between the atoms. Most metals' empty p shells aren't projected on, so their neighbours' counts and shares take in part of that weight.", "These states are calculated without spin–orbit coupling, which would split Au 5d.", "The remaining notes are on the crystal's structure and ground state.", "r²SCAN makes azides too stable beside N₂. So an azide can seem stable though the real one would release energy by giving off N₂.", "In a crystal of molecules, the gap in r²SCAN+rVV10 was typically 35 to 45% narrower than by G₀W₀ in our tests."], "values": {"filled_shells": {"Au 5d": {"electrons_per_atom": 9.0, "centre_eV": -4.28, "lower_mark_eV": -8.2, "upper_mark_eV": -2.3}, "C 2p": {"electrons_per_atom": 2.7, "centre_eV": -5.65, "lower_mark_eV": -9.5, "upper_mark_eV": -1.6}, "N 2p": {"electrons_per_atom": 3.1, "centre_eV": -4.84, "lower_mark_eV": -8.3, "upper_mark_eV": -0.5}, "H 1s": {"electrons_per_atom": 0.6, "centre_eV": -5.46, "lower_mark_eV": -8.8, "upper_mark_eV": -3.2}, "Cl 3p": {"electrons_per_atom": 5.0, "centre_eV": -4.0, "lower_mark_eV": -7.4, "upper_mark_eV": -2.0}}, "shares_within_0.3_eV_of_the_valence_band_top_percent": {"N 2p": 81, "Au 5d": 8, "C 2p": 6, "Cl 3p": 3, "the rest": 2}, "shares_within_0.3_eV_of_the_conduction_band_bottom_percent": {"N 2p": 52, "Au 5d": 25, "C 2p": 7, "Cl 3p": 1, "the rest": 16}, "shares_of_the_highest_filled_state_percent": {"N 2p": 84, "Au 5d": 9, "C 2p": 3, "Cl 3p": 2, "the rest": 1}, "shares_of_the_lowest_empty_state_percent": {"N 2p": 52, "Au 5d": 24, "C 2p": 6, "Cl 3p": 1, "the rest": 17}}, "structure": {"cell": {"a": 7.214, "b": 7.948, "c": 11.155, "alpha": 93.43, "beta": 100.34, "gamma": 98.29}, "sites": [["Au", "2i", 0.2389, 0.1454, 0.0833], ["C", "2i", 0.0994, 0.0628, 0.3578], ["C", "2i", 0.2104, 0.3713, 0.4262], ["C", "2i", 0.2636, 0.2844, 0.2439], ["C", "2i", 0.3007, 0.5082, 0.3803], ["C", "2i", 0.4292, 0.5585, 0.1878], ["N", "2i", 0.016, 0.3337, 0.7945], ["N", "2i", 0.064, 0.3286, 0.8976], ["N", "2i", 0.1072, 0.3366, 0.0078], ["N", "2i", 0.1887, 0.234, 0.3408], ["N", "2i", 0.1945, 0.0125, 0.9136], ["N", "2i", 0.2484, 0.8756, 0.9069], ["N", "2i", 0.3341, 0.4518, 0.2678], ["N", "2i", 0.2947, 0.7454, 0.8916], ["N", "2i", 0.3678, 0.9546, 0.1599], ["N", "2i", 0.3975, 0.9837, 0.6608], ["N", "2i", 0.4873, 0.9934, 0.2521], ["H", "2i", 0.0503, 0.9367, 0.6383], ["H", "2i", 0.1093, 0.9762, 0.281], ["H", "2i", 0.1739, 0.0233, 0.4428], ["H", "2i", 0.3282, 0.6271, 0.1344], ["H", "2i", 0.4884, 0.4764, 0.1283], ["H", "2i", 0.4554, 0.352, 0.7555], ["Cl", "2i", 0.1434, 0.3566, 0.5625], ["Cl", "2i", 0.3663, 0.7094, 0.4449]], "relaxed_in": "r²SCAN+rVV10", "starting_structure": "a measured one from the Crystallography Open Database"}, "ground_state": {"method": "r²SCAN+rVV10", "program": "our DFT code", "energy_above_hull_meV_per_atom": 525, "magnetic_order": "none"}, "run_times": {"this_property": ["Our DFT code, r²SCAN+rVV10 single point with density of states (50 atoms, 48 k-points, 280-point k-mesh for the density of states): 2.7 min on 16 vCPUs (Intel Xeon)."]}}